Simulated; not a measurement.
{"material": "amorphous La₆₆Si₂₂Hf₁₂ oxide", "family": "amorphous high-κ oxides", "design": {"base": "La", "second": "Si", "second_percent": 22, "third": "Hf", "third_percent": 12, "fourth": null, "fourth_percent": 0, "nitrogen": 0}, "nominal_atomic_percent": {"Hf": 4.49, "La": 24.72, "O": 62.55, "Si": 8.24}, "method": "One cell of this glass, which learned potentials quenched from the melt and DFT then relaxed. One cell's values scatter about the glass's. Springs kept the hot anions from pairing. So fast a quench leaves more disorder than a real glass has, and the composition may really crystallise or unmix. VASP then calculated the cells in r²SCAN+rVV10 at one k-point, without spin. A cell counts as relaxed if no force is over 0.15 eV/Å. A learned potential proposes how the ions follow a strain or a field, and directions in which it slides are pinned. That can leave one cell's modulus a fifth too high. The moduli are Voigt's averages, an upper bound. Neighbours are counted within 1.32 times the cation's usual distance to its three nearest anions, and their means are over the cations. The mean bond length averages each kind of bond's median. The formation energy is from the elements' crystals and molecules, whose runs had their own cutoff and k-meshes, with no correction. The electrons' responses are plain r²SCAN's. The spectrum is of independent electrons on a finer mesh, with the empty bands raised by HSE06's shift. Tauc's line is fitted where α is 30,000 to 200,000 per cm, and no gap is given where it ends well below the cells' lowest transitions. The index is at 633 nm, from ε∞ in a finite field, with that spectrum's dispersion.", "check_against_measurements": {"summary": "Against measurements on dense films and bulk glasses of oxides and oxynitrides, this method's mean error, and its root-mean-square error in a change, were: density 1% low and 5% (45 cases); Young's modulus 18% low and 21% (29 cases); index 1% high and 3% (34 cases); dielectric constant κ 3% low and 37% (76 cases); Tauc gap 13% low and 23% (31 cases, and 1 with no value). Over amorphous materials of all sorts, they were 1% high and 2% for 50 bond lengths, and 1% high and 13% for 53 coordination numbers. No formation energy or thermal conductivity was compared.", "properties": {"density": {"bar": "met", "least_change_taken_as_resolved": "12%"}, "Young's modulus": {"bar": "missed, with an error in a change of 21% (23% among films), against a bar of 11% and 64% for predicting no change", "least_change_taken_as_resolved": "26%"}, "refractive index": {"bar": "missed, with an error in a change of 4.1% among films, against a bar of 3.5% and 19% for predicting no change", "least_change_taken_as_resolved": "7%"}, "dielectric constant κ": {"bar": "missed, with an error in a change of 37% (45% among films), against a bar of 15% and 90% for predicting no change", "least_change_taken_as_resolved": "57%"}, "Tauc gap": {"bar": "missed, with an error in a change of 23%, against a bar of 9% and 39% for predicting no change", "least_change_taken_as_resolved": "26%"}, "mean bond length": {"bar": "missed, with an error in a change of 2.7% among films, against a bar of 2% and 22% for predicting no change", "least_change_taken_as_resolved": "4%"}, "mean coordination number": {"bar": "missed, with an error in a change of 13% (15% among films), against a bar of 10% and 69% for predicting no change", "least_change_taken_as_resolved": "17%"}}}, "known_limit": "In the comparison with measurements, five of nine films with much La or Zr had a calculated κ of 1.6 to 1.8 times the measured one, though two of LaLuO₃ had a third too little. So a rise in κ that comes from adding either may not be real.", "atoms_in_the_cell": {"Hf": 5, "La": 24, "O": 62, "Si": 8}, "density_g_per_cm3": 6.013, "youngs_modulus_gpa": 77.977, "mean_coordination": 6.027, "mean_bond_length_angstrom": 2.299, "formation_energy_ev_per_atom": -3.588, "static_dielectric_constant": 21.225, "refractive_index": 1.969, "tauc_gap_ev": 5.503, "bulk_modulus_gpa": 78.503, "shear_modulus_gpa": 29.217, "electronic_dielectric_constant": 3.773, "hse06_gap_between_levels_at_gamma_ev": 5.251, "failures": [], "structure_from_the_learned_potential": {"cubic_cell_side_angstrom": 11.463, "positions_angstrom": {"Hf": [[0.721, 0.03, 5.23], [0.871, 10.484, 2.243], [2.834, 1.141, 11.103], [8.231, 1.733, 6.29], [10.712, 2.411, 4.276]], "La": [[5.27, 10.542, 6.404], [1.059, 4.693, 6.075], [10.982, 6.165, 2.591], [0.442, 4.063, 10.809], [3.393, 6.163, 8.197], [8.147, 5.399, 0.485], [2.831, 1.842, 7.934], [10.949, 1.644, 8.28], [7.589, 9.268, 0.503], [2.645, 8.037, 5.025], [4.942, 3.205, 5.593], [4.144, 4.266, 11.377], [2.215, 3.116, 2.923], [7.312, 7.572, 3.9], [8.423, 9.916, 7.967], [6.417, 1.588, 9.067], [7.755, 3.729, 3.425], [9.396, 1.691, 0.594], [8.935, 4.98, 7.425], [1.785, 7.29, 0.019], [8.253, 11.018, 3.881], [4.349, 11.237, 2.866], [4.642, 9.494, 10.072], [1.414, 9.521, 8.186]], "O": [[1.067, 8.568, 1.916], [9.103, 8.848, 5.261], [9.268, 3.389, 5.417], [4.197, 2.258, 9.929], [4.755, 6.986, 5.995], [6.201, 10.716, 8.783], [4.96, 1.394, 7.141], [9.228, 1.827, 3.018], [3.108, 4.015, 7.062], [9.851, 4.051, 1.068], [5.775, 9.93, 4.202], [6.546, 7.885, 10.1], [5.922, 6.219, 8.139], [1.421, 1.938, 9.791], [6.603, 8.583, 7.04], [5.763, 5.046, 4.027], [1.402, 0.174, 7.103], [2.435, 11.282, 1.217], [2.481, 5.177, 10.079], [6.868, 2.12, 4.832], [10.87, 10.15, 3.8], [1.766, 6.846, 6.793], [0.126, 9.602, 6.101], [7.549, 11.263, 6.092], [3.242, 9.403, 6.701], [2.111, 10.472, 4.029], [11.285, 11.004, 9.347], [7.429, 6.293, 6.018], [1.153, 5.425, 1.27], [8.699, 0.919, 8.137], [7.371, 3.185, 7.441], [3.041, 5.252, 4.38], [0.915, 2.236, 5.597], [4.06, 4.517, 2.174], [0.514, 1.069, 3.284], [0.111, 4.2, 3.826], [10.147, 0.831, 5.59], [9.222, 7.493, 0.009], [6.685, 0.415, 2.234], [4.985, 9.194, 1.151], [8.321, 9.162, 2.543], [4.382, 7.129, 2.968], [3.848, 1.862, 4.054], [11.401, 7.509, 4.511], [4.09, 6.86, 0.349], [6.542, 7.122, 1.525], [4.686, 1.326, 0.89], [3.073, 11.118, 9.69], [2.209, 2.803, 0.676], [11.232, 6.306, 10.255], [10.098, 2.562, 10.203], [2.899, 8.148, 9.464], [11.046, 4.089, 7.748], [8.225, 5.832, 9.465], [9.757, 8.053, 8.728], [11.041, 11.08, 0.652], [7.143, 0.902, 11.225], [9.088, 10.348, 10.538], [8.631, 5.892, 2.932], [6.888, 2.974, 1.259], [6.067, 5.238, 10.543], [11.327, 8.823, 10.662]], "Si": [[4.986, 7.581, 1.449], [10.245, 7.574, 10.182], [6.305, 1.452, 1.042], [4.327, 5.502, 3.415], [6.698, 6.37, 9.578], [6.184, 7.065, 6.722], [10.691, 10.357, 10.686], [10.677, 8.907, 4.913]]}}, "structure_relaxed_by_dft": {"cubic_cell_side_angstrom": 11.455, "positions_angstrom": {"Hf": [[0.744, 0.015, 5.221], [0.884, 10.482, 2.235], [2.839, 1.143, 11.087], [8.221, 1.735, 6.285], [10.719, 2.39, 4.288]], "La": [[5.269, 10.495, 6.405], [1.058, 4.693, 6.055], [10.967, 6.15, 2.577], [0.427, 4.052, 10.776], [3.383, 6.155, 8.181], [8.122, 5.42, 0.51], [2.841, 1.831, 7.924], [10.944, 1.629, 8.261], [7.569, 9.282, 0.508], [2.64, 8.03, 4.995], [4.938, 3.195, 5.566], [4.126, 4.269, 11.371], [2.207, 3.124, 2.892], [7.265, 7.599, 3.913], [8.431, 9.899, 7.952], [6.411, 1.56, 9.045], [7.78, 3.755, 3.438], [9.367, 1.694, 0.605], [8.931, 4.975, 7.443], [1.771, 7.268, 0.018], [8.261, 11.029, 3.881], [4.347, 11.237, 2.866], [4.619, 9.471, 10.065], [1.406, 9.506, 8.18]], "O": [[1.111, 8.565, 1.914], [9.096, 8.855, 5.273], [9.282, 3.376, 5.437], [4.212, 2.254, 9.927], [4.772, 6.979, 5.968], [6.2, 10.686, 8.795], [4.959, 1.366, 7.113], [9.245, 1.82, 3.014], [3.111, 4.011, 7.045], [9.836, 4.066, 1.083], [5.739, 9.886, 4.196], [6.549, 7.885, 10.106], [5.907, 6.218, 8.148], [1.426, 1.93, 9.772], [6.62, 8.56, 7.034], [5.767, 5.055, 4.028], [1.406, 0.172, 7.099], [2.447, 11.284, 1.216], [2.473, 5.175, 10.054], [6.881, 2.127, 4.81], [10.874, 10.135, 3.785], [1.765, 6.84, 6.775], [0.13, 9.594, 6.093], [7.534, 11.259, 6.078], [3.234, 9.388, 6.687], [2.134, 10.457, 4.019], [11.265, 10.988, 9.324], [7.441, 6.267, 6.023], [1.168, 5.405, 1.27], [8.694, 0.91, 8.12], [7.359, 3.183, 7.437], [3.028, 5.26, 4.371], [0.92, 2.23, 5.599], [4.076, 4.506, 2.175], [0.527, 1.059, 3.282], [0.103, 4.183, 3.816], [10.139, 0.813, 5.582], [9.205, 7.506, 0.022], [6.689, 0.41, 2.22], [4.98, 9.208, 1.143], [8.301, 9.177, 2.55], [4.373, 7.135, 2.971], [3.822, 1.86, 4.054], [11.39, 7.495, 4.501], [4.08, 6.865, 0.342], [6.531, 7.128, 1.533], [4.673, 1.361, 0.904], [3.071, 11.106, 9.678], [2.194, 2.801, 0.655], [11.207, 6.297, 10.268], [10.098, 2.534, 10.203], [2.886, 8.133, 9.448], [11.054, 4.079, 7.763], [8.22, 5.829, 9.475], [9.747, 8.05, 8.721], [11.047, 11.087, 0.652], [7.135, 0.951, 11.216], [9.073, 10.35, 10.544], [8.624, 5.926, 2.956], [6.884, 3.003, 1.295], [6.058, 5.228, 10.551], [11.318, 8.82, 10.656]], "Si": [[4.973, 7.59, 1.448], [10.226, 7.573, 10.183], [6.294, 1.482, 1.054], [4.327, 5.504, 3.415], [6.689, 6.365, 9.587], [6.19, 7.04, 6.722], [10.683, 10.358, 10.682], [10.668, 8.897, 4.907]]}}, "run_times": ["melt and quench on the learned potential PET-MAD-S 1.6 (with VASP's single points, to correct its pressure), 6 runs (96 to 99 atoms): 7,627 to 10,432 s each on 4 vCPUs (AMD EPYC).", "r²SCAN+rVV10 relaxation in VASP, 6 runs (96 to 99 atoms): 382 to 938 s each on 16 vCPUs (AMD EPYC, Intel Xeon).", "r²SCAN response to a field in VASP, 4 runs (96 to 99 atoms): 1,567 to 4,006 s each on 16 vCPUs (AMD EPYC, Intel Xeon).", "r²SCAN+rVV10 force constants in VASP, 4 runs (96 to 99 atoms): 718 to 2,783 s each on 16 vCPUs (AMD EPYC, Intel Xeon).", "r²SCAN+rVV10 elastic constants in VASP, 6 runs (96 to 99 atoms): 2,077 to 3,615 s each on 16 vCPUs (AMD EPYC, Intel Xeon).", "HSE06 levels in VASP, 4 runs (96 to 99 atoms): 435 to 586 s each on 16 vCPUs (AMD EPYC, Intel Xeon).", "r²SCAN optical spectrum in VASP, 4 runs (96 to 99 atoms): 935 to 1,255 s each on 16 vCPUs (AMD EPYC, Intel Xeon).", "r²SCAN response to a field in VASP (again, by damped steps, as the Born charges had missed their sum rule) (96 atoms): 4,084 s on 16 vCPUs (AMD EPYC)."]}